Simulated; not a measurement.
{"formula": "C22H26N4O4", "space_group": "P-1", "property": "effective masses", "method": {"name": "r²SCAN+rVV10 without spin–orbit coupling or phonons, as the bare bands' conductivity masses, averaged over each edge's carriers at 300 K", "program": "The DFT code and BoltzTraP2 26.3.1"}, "notes": ["A carrier's mass is the harmonic mean over directions.", "The distance to the next band is the least at one k-point, among the states within 0.1 eV of the edge.", "A density-of-states mass gives the effective density of states at 300 K, and can lie under the conductivity mass where a band isn't parabolic.", "Coordinates of k are in the reciprocal axes of the conventional cell.", "The remaining notes are on the crystal's structure and ground state.", "In a crystal of molecules, the gap in r²SCAN+rVV10 was typically 35 to 45% narrower than by G₀W₀ in our tests."], "structure": {"cell": {"a": 7.275, "b": 7.93, "c": 9.275, "alpha": 92.73, "beta": 107.23, "gamma": 105.62}, "sites": [["C", "2i", 0.0433, 0.3546, 0.4452], ["C", "2i", 0.0342, 0.5387, 0.6562], ["C", "2i", 0.0435, 0.2218, 0.0323], ["C", "2i", 0.0773, 0.3925, 0.6003], ["C", "2i", 0.0791, 0.5834, 0.8245], ["C", "2i", 0.2816, 0.4458, 0.1868], ["C", "2i", 0.3244, 0.052, 0.5081], ["C", "2i", 0.3365, 0.9839, 0.3559], ["C", "2i", 0.3638, 0.3519, 0.1094], ["C", "2i", 0.4307, 0.0559, 0.789], ["C", "2i", 0.4459, 0.9782, 0.642], ["H", "2i", 0.0732, 0.2395, 0.4012], ["H", "2i", 0.1066, 0.8637, 0.0271], ["H", "2i", 0.1009, 0.4694, 0.8812], ["H", "2i", 0.1355, 0.3069, 0.6782], ["H", "2i", 0.1675, 0.0177, 0.5053], ["H", "2i", 0.2166, 0.6932, 0.8738], ["H", "2i", 0.2396, 0.0891, 0.8873], ["H", "2i", 0.2532, 0.0434, 0.2645], ["H", "2i", 0.263, 0.8408, 0.3301], ["H", "2i", 0.3466, 0.5636, 0.269], ["H", "2i", 0.3833, 0.1971, 0.5281], ["H", "2i", 0.3745, 0.8347, 0.6268], ["H", "2i", 0.5185, 0.3764, 0.1141], ["O", "2i", 0.2437, 0.0166, 0.7923], ["O", "2i", 0.4247, 0.8492, 0.1084], ["N", "2i", 0.0779, 0.3611, 0.1365], ["N", "2i", 0.214, 0.2124, 0.0134]], "relaxed_in": "r²SCAN+rVV10", "starting_structure": "a measured one from the Crystallography Open Database"}, "values": {"electron_mass_mₑ": 9.3, "electron_masses_by_direction_mₑ": {"at 14° from [10−1]": 6.7, "at 13° from the normal to the ac plane": 11, "at 13° from [101]": 12}, "electron_density_of_states_mass_mₑ": 5.9, "effective_density_of_conduction_states_at_300_K_per_cm3": 3.6e+20, "conduction_bottom_at": "zone-boundary point k = (0.5, 0, −0.5)", "distance_to_the_next_conduction_band_eV": 0.11, "hole_mass_mₑ": 6.6, "hole_masses_by_direction_mₑ": {"at 20° from [110]": 3.3, "at 14° from [1−10]": 8.3, "normal to the ab plane": 34}, "hole_density_of_states_mass_mₑ": 5.4, "effective_density_of_valence_states_at_300_K_per_cm3": 3.2e+20, "valence_top_at": "zone-boundary point k = (0.5, −0.5, 0)", "distance_to_the_next_valence_band_eV": 0.09}, "ground_state": {"method": "r²SCAN+rVV10", "program": "dft", "energy_above_hull_meV_per_atom": 156, "magnetic_order": "none"}, "notes_on_the_results": {"notes": ["The remaining notes are on the crystal's structure and ground state.", "Its volume ends 8% smaller than in the measured structure from which it began. The calculation leaves out thermal and zero-point expansion."], "on_the_method": {"known_error": "We have no test on crystals of molecules or on bands as narrow as its electrons' and holes', whose masses depend strongly on the functional, and whose real carriers often hop as small polarons."}}, "run_times": {"this_property": ["r²SCAN+rVV10 single point with band energies, 4 runs (56 atoms, 18 k-points): from 12 s (bands at 71 k-points) to 33 s (bands at 320 k-points) on 16 vCPUs (AMD EPYC), summing to 86 s.", "BoltzTraP2, band interpolation and Boltzmann transport (56 atoms, 7 bands, 325 irreducible k-points): 3 s on 4 vCPUs (Intel Xeon).", "Together these used 23 vCPU-minutes."]}}